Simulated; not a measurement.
{"what": "Decomposition of ZrI4 in the gas", "formula": "ZrI4", "about": "The first step by which one uncharged molecule falls into two, in the gas, which competes with atomic layer deposition. Routes of several steps, chains of radicals, reactions between molecules and those on surfaces weren't searched, and any of them can be far faster. The molecule is a precursor, a co-reactant or a possible by-product of a cycle that deposits a conductor, and may never have been made. Formulas show which atoms are joined, and no multiple bonds.", "method": {"program": "The DFT code, in Gaussian basis sets, with all electrons and scalar relativity (X2C), but for the values that are marked as in plane waves.", "search": "The learned potential OrbMol-v2 searched each species' shapes, conformers and spins. It also ranked the breaking of every bond outside a ring, and the usual eliminations, in which an atom or group moves through a ring of up to six to another that then leaves. It sought the saddles of up to six with low products. DFT followed the loss of each ligand from a metal, and what the potential found likeliest of the rest. Retro-ene steps, those that break two bonds of a ring, and most within one alkyl group weren't searched.", "structures": "The lowest few forms of each low spin, and the saddles, were relaxed in PBE0-D3(BJ), which also gave the harmonic vibrations. That used x2c-TZVPPall on C and H, and the energies' basis on other atoms.", "energies": "Single points on those structures, each with a search for lower electronic states, in x2c-TZVPPall (quadruple zeta from K on) with added diffuse functions, and with no counterpoise correction. Open shells are unrestricted, and so is a singlet where that lowers it. Each species has the spin that is lowest in ωB97M-V, which is the main method, and a saddle has the molecule's. ωB97M(2) is a double hybrid, which can fail badly for a partly filled d shell.", "CCSD(T)": "On restricted Hartree–Fock orbitals, in x2c-TZVPPall, plus MP2's change on going to x2c-QZVPPall with added diffuse functions. Hf to Hg instead have cc-pwCVTZ-PP and cc-pwCVQZ-PP, with core potentials. The valence is correlated, with any shells just under it. It isn't extrapolated to a complete basis.", "plane_waves": "Four functionals that are used on metals' surfaces are shown for comparison, and enter no rate. They are PAW single points on the same structures and spins, with 10 Å or more between periodic images, and cutoffs centred on 510 or 570 eV. RPBE has no dispersion, and optB88-vdW is close kin to rev-vdW-DF2, so their agreement shows little.", "thermal_terms": "An ideal gas of rigid rotors with unscaled harmonic vibrations, in one conformer. The entropy of modes under about 100 cm⁻¹ is damped by Grimme's formula. All the methods share these terms, and the spin–orbit shift.", "charges_and_bond_orders": "Intrinsic charges come from the DFT code's own form of intrinsic atomic orbitals, and bond orders are Wiberg–Mayer indices in similar orbitals.", "rates": "A channel with a saddle has transition-state theory's rate, with no tunnelling. One without is a rough ceiling, as no path was calculated: the equilibrium constant, times the rate at which its products would rejoin at every collision of hard spheres 5 Å across. That ceiling and kT/h cap every channel. A barrier to rejoining, a change of spin or the need to line up can make the real rate lower by powers of ten. Each is then slowed to 100 Pa of N2 by Lindemann and Hinshelwood's formula, with strong collisions and harmonic states. They're forward rates alone, and an error of 10 kJ/mol changes one 8-fold at 300 °C. The shared entropies' error can be tenfold too, and isn't in the spread."}, "check_against_measurements": "On 30 measured transition metals' bond enthalpies (nearly all to F, Cl or methyl, and none of them to Zr or Hf), ωB97M-V is off by a mean of 18 kJ/mol (4.8%), and passes the marks that were set beforehand. On 19 measured enthalpies of splitting dimers (halides of Li, Na, K, Al, Ga, In, Sn and Fe, and Al2Me6), ωB97M-V is off by a mean of 5 kJ/mol (3.1%), and passes the marks that were set beforehand. Its cases on iron's chlorides hadn't all given a value. Those had too few cases like this molecule's fastest channel to check it. Against 5 measured rates of silanes' and aluminium alkyls' eliminations at high pressure, the rates were off by a mean factor of 18.1 in ωB97M-V, 19.8 in PBE0-D3(BJ) and 86.0 in r²SCAN-D4. As free-energy barriers, in ωB97M-V, 8 differences between them of over 0.2 eV (0.68 on average) were 29% off, and 100% had the right sign. So ωB97M-V missed our pass mark (tenfold, with differences under 50% off and 85% right in sign). No transition metal's rate was checked, nor the slowing at low pressure.", "searched": {"starts_of_the_molecule": 20, "channels_ranked_by_the_learned_potential": 2, "saddles_sought": 0, "saddles_that_it_found": 0}, "channels": [{"reaction": "ZrI4 → ZrI3 + I", "how": "a ligand leaves the metal", "products_less_the_molecule": {"enthalpy_at_298_K_kJ_per_mol": {"ωB97M-V": 305.9, "PBE0-D3(BJ)": 327.2, "r²SCAN-D4": 328.4, "ωB97M(2)": 331.2, "CCSD(T)": 330.3}, "agreement": "They agree on its sign, and span 25 kJ/mol, or 8% of ωB97M-V's.", "the_same_in_plane_waves": {"rev-vdW-DF2": 338.4, "r²SCAN+rVV10": 331.7, "optB88-vdW": 337.0, "RPBE": 302.1}, "spin–orbit_shift_within_those_kJ_per_mol (self-consistent two-component PBE0's)": -31.1, "PBE0-D3(BJ)_entropy_at_298_K_and_1_bar_J_per_mol_K": 150}, "ceiling_on_the_forward_rate_at_300_°C": {"log10_per_s_in_100_Pa_of_N2": {"ωB97M-V": -11.6, "PBE0-D3(BJ)": -13.4, "r²SCAN-D4": -13.5, "ωB97M(2)": -13.7, "CCSD(T)": -13.6}, "in_ωB97M-V": {"at_high_pressure": {"log10_per_s": -10.3, "Arrhenius_energy_kJ_per_mol": 307, "log10_of_the_prefactor_per_s": 17.7}, "log10_of_the_share_of_10_Pa_of_this_reactant_that_this_step_alone_would_split_at_equilibrium": -7.9}}}], "oligomers": {"Zr2I8 → 2 ZrI4": {"enthalpy_at_298_K_kJ_per_mol": {"ωB97M-V": 37.3, "PBE0-D3(BJ)": 43.5, "r²SCAN-D4": 17.6, "ωB97M(2)": 40.8}, "agreement": "They agree on its sign, and span 26 kJ/mol, or 69% of ωB97M-V's.", "the_same_in_plane_waves": {"rev-vdW-DF2": 19.9, "r²SCAN+rVV10": 27.8, "optB88-vdW": 24.9, "RPBE": -36.8}, "spin–orbit_shift_within_those_kJ_per_mol (self-consistent two-component PBE0's)": 0.4, "PBE0-D3(BJ)_entropy_at_298_K_and_1_bar_J_per_mol_K": 165}, "log10_of_the_share_of_formula_units_that_are_single_in_10_Pa": {"100 °C": {"ωB97M-V": 0.0, "PBE0-D3(BJ)": 0.0, "r²SCAN-D4": 0.0, "ωB97M(2)": 0.0}, "200 °C": {"ωB97M-V": 0.0, "PBE0-D3(BJ)": 0.0, "r²SCAN-D4": 0.0, "ωB97M(2)": 0.0}, "300 °C": {"ωB97M-V": 0.0, "PBE0-D3(BJ)": 0.0, "r²SCAN-D4": 0.0, "ωB97M(2)": 0.0}, "400 °C": {"ωB97M-V": 0.0, "PBE0-D3(BJ)": 0.0, "r²SCAN-D4": 0.0, "ωB97M(2)": 0.0}}}, "these_channels_together": {"conditions": "10 Pa of the vapour in 100 Pa of N2. In ωB97M-V at 300 °C the fastest is ZrI4 → ZrI3 + I, which has only a ceiling. Each channel is weighted by the share of the formula units that are in its reactant.", "fastest_of_them_at_300_°C": "the same in every method", "log10_of_the_ceiling_on_the_forward_rate_per_s": {"100 °C": {"ωB97M-V": -25.6, "PBE0-D3(BJ)": -28.5, "r²SCAN-D4": -28.6, "ωB97M(2)": -29.0, "CCSD(T)": -28.9}, "200 °C": {"ωB97M-V": -17.0, "PBE0-D3(BJ)": -19.2, "r²SCAN-D4": -19.3, "ωB97M(2)": -19.6, "CCSD(T)": -19.5}, "300 °C": {"ωB97M-V": -11.6, "PBE0-D3(BJ)": -13.4, "r²SCAN-D4": -13.5, "ωB97M(2)": -13.7, "CCSD(T)": -13.6}, "400 °C": {"ωB97M-V": -8.0, "PBE0-D3(BJ)": -9.4, "r²SCAN-D4": -9.5, "ωB97M(2)": -9.7, "CCSD(T)": -9.6}}, "spread_across_methods_in_powers_of_ten": {"100 °C": 3.4, "200 °C": 2.6, "300 °C": 2.1, "400 °C": 1.7}, "°C_at_which_the_ceiling_on_the_forward_rate_reaches_0.01_per_s": {"ωB97M-V": 690, "PBE0-D3(BJ)": 760, "r²SCAN-D4": 760, "ωB97M(2)": 770, "CCSD(T)": 765}, "°C_at_which_ZrI4 → ZrI3 + I_alone_would_split_1%_of_10_Pa_of_its_reactant_at_equilibrium": {"ωB97M-V": 715, "PBE0-D3(BJ)": 780, "r²SCAN-D4": 785, "ωB97M(2)": 795, "CCSD(T)": 790}}, "species": [{"species": "ZrI4", "spin_in_ωB97M-V": "singlet", "in_PBE0-D3(BJ)": {"ligands": [{"ligand": "I", "count": 4, "distances_Å": {"Zr–I": [2.676]}, "summed_bond_order": 1.17, "intrinsic_charge_e": -0.21}], "centre's_charge_e": {"intrinsic": 0.84, "Bader": 1.98}, "dipole_moment_D": 0.0, "highest_filled_level_eV": -7.91, "orbital_gap_eV": 4.9, "zero_point_energy_kJ_per_mol": 7.1, "entropy_at_298_K_J_per_mol_K": 421, "atoms_Å": "Zr 0.000 0.000 0.000; I -1.300 2.338 -0.053; I -1.715 -1.986 -0.522; I 1.937 0.015 -1.846; I 1.080 -0.366 2.421"}}, {"species": "Zr2I8", "spin_in_ωB97M-V": "singlet", "in_PBE0-D3(BJ)": {"ligands": [{"ligand": "I", "count": 4, "distances_Å": {"Zr–I": [2.703]}, "summed_bond_order": 1.12, "intrinsic_charge_e": -0.22}, {"ligand": "I", "count": 2, "distances_Å": {"Zr–I": [2.662]}, "summed_bond_order": 1.25, "intrinsic_charge_e": -0.16}, {"ligand": "I, bridging", "count": 2, "distances_Å": {"Zr–I": [2.934, 2.937]}, "summed_bond_order": 1.15, "intrinsic_charge_e": -0.2}], "distances_from_the_first_centre_to_the_others_Å": [4.411], "first_centre's_charge_e": {"intrinsic": 0.81, "Bader": 1.99}, "atoms_Å": "Zr 0.000 0.000 0.000; I -0.063 0.044 -2.702; I 1.340 -2.194 0.692; I -2.758 -0.984 -0.194; I 1.695 2.075 0.365; Zr -3.289 -1.191 2.687; I -3.961 -0.007 5.023; I -1.943 -3.394 3.335; I -1.193 0.856 2.542; I -5.766 -1.981 1.945"}}, {"species": "ZrI3", "spin_in_ωB97M-V": "doublet", "spins_relaxed_in_DFT": ["doublet"], "in_PBE0-D3(BJ)": {"ligands": [{"ligand": "I", "count": 3, "distances_Å": {"Zr–I": [2.686]}, "summed_bond_order": 1.13, "intrinsic_charge_e": -0.27}], "centre's_charge_e": {"intrinsic": 0.81, "Bader": 1.65}, "atoms_Å": "Zr 0.000 0.000 0.000; I -1.171 2.405 0.235; I -0.809 -1.703 -1.912; I 1.977 -0.710 1.673"}}, {"species": "I", "spin_in_ωB97M-V": "doublet"}], "relaxed_again_in_plane_waves": {"method": "From the same search, relaxed in rev-vdW-DF2 with the spin held, and with vibrations by finite differences. Its entropy is harmonic, at 1 bar, with softer modes raised to 50 cm⁻¹.", "species": [{"species": "ZrI4", "in_rev-vdW-DF2": {"spin": "singlet", "entropy_at_298_K_J_per_mol_K": 446, "wavenumbers_cm⁻¹_(imaginary_as_negative)": "42 42 51 52 52 157 252 253 253"}}, {"species": "Zr2I8", "in_rev-vdW-DF2": {"spin": "singlet", "entropy_at_298_K_J_per_mol_K": 723, "wavenumbers_cm⁻¹_(imaginary_as_negative)": "4 7 18 36 39 39 44 50 52 57 60 61 71 84 105 109 136 138 206 220 221 240 246 249"}}]}, "run_times": ["search over shapes, conformers and spins, with the learned potential OrbMol-v2, 3 runs (4 to 10 atoms): 21 to 74 s each on 4 vCPUs (AMD EPYC, Intel Xeon).", "rev-vdW-DF2 relaxations and vibrations in plane waves, in the DFT code (5 atoms): 1,430 s on 8 vCPUs (Intel Xeon).", "single points in four functionals in plane waves, in the DFT code, 4 runs (1 to 5 atoms): 245 to 395 s each on 8 vCPUs (AMD EPYC, Intel Xeon).", "rev-vdW-DF2 relaxations and vibrations in plane waves, in the DFT code (10 atoms): 4,206 s on 16 vCPUs (Intel Xeon).", "single points in four functionals in plane waves, in the DFT code, 2 runs (10 atoms): 142 to 338 s each on 16 vCPUs (AMD EPYC, Intel Xeon).", "PBE0-D3(BJ) relaxations and vibrations, in the DFT code (5 atoms): 1,504 s on 8 vCPUs (Intel Xeon).", "single points in four functionals, with PBE0's charges and bond orders, in the DFT code (5 atoms): 121 s on 8 vCPUs (AMD EPYC).", "survey of the ways to fall apart, with the learned potential OrbMol-v2 (5 atoms): 21 s on 4 vCPUs (Intel Xeon).", "PBE0 single points without and with spin–orbit coupling, in the DFT code, 3 runs (1 to 5 atoms): 5 to 196 s each on 4 vCPUs (AMD EPYC, Intel Xeon).", "CCSD(T) in a triple-zeta basis, and MP2 in a quadruple-zeta one, in the DFT code, 2 runs (4 to 5 atoms): 275 to 1,356 s each on 16 vCPUs (Intel Xeon).", "PBE0-D3(BJ) relaxations and vibrations, in the DFT code (10 atoms): 6,005 s on 16 vCPUs (Intel Xeon).", "single points in four functionals, with PBE0's charges and bond orders, in the DFT code (10 atoms): 415 s on 16 vCPUs (Intel Xeon).", "PBE0 single points without and with spin–orbit coupling, in the DFT code (10 atoms): 44 s on 16 vCPUs (AMD EPYC).", "CCSD(T), not tried on CPUs once it had given no value on a GPU: 3 s on 4 vCPUs (Intel Xeon).", "PBE0-D3(BJ) relaxations and vibrations, in the DFT code, 2 runs (1 to 4 atoms): 8 to 6,231 s each on 4 vCPUs (AMD EPYC, Intel Xeon).", "single points in four functionals, with PBE0's charges and bond orders, in the DFT code, 2 runs (1 to 4 atoms): 8 to 672 s each on 4 vCPUs (AMD EPYC, Intel Xeon).", "CCSD(T) in a triple-zeta basis, and MP2 in a quadruple-zeta one, in the DFT code (1 atoms): 5 s on 4 vCPUs (AMD EPYC)."]}